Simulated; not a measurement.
{"formula": "RbZn2(HPO4)(PO4)", "space_group": "P-1", "property": "elastic stiffness", "method": {"name": "r²SCAN, from the stresses under strains of about 1% with the atoms relaxed, at 0 K", "program": "dft", "known_error": "In our tests of r²SCAN on semiconductors and insulators without moments, the bulk modulus was typically 6% from the measured one (167 crystals), and the shear modulus 4%, mostly too high (57)."}, "notes": ["The constants are the independent ones, in Voigt's notation, with x along a and y in the plane of a and b.", "The first three moduli are a polycrystal's, as Hill's means of Reuss's and Voigt's bounds, and they give the sound speeds and the Debye temperature. The hydrostatic bulk modulus is a single crystal's, in the limit of zero pressure. The minimum conductivity is Cahill's estimate of what vibrations alone would carry in the same solid fully disordered, at high temperature, and isn't the crystal's.", "An elastically stable crystal can still have unstable vibrations.", "The remaining notes are on the crystal's structure and ground state.", "The gap in r²SCAN is typically 20 to 30% too narrow, by our tests."], "structure": {"cell": {"a": 5.237, "b": 8.87, "c": 9.76, "alpha": 75.36, "beta": 77.3, "gamma": 73.74}, "sites": [["Rb", "2i", 0.2079, 0.2064, 0.3213], ["Zn", "2i", 0.1144, 0.1166, 0.7734], ["Zn", "2i", 0.3094, 0.3887, 0.8883], ["H", "2i", 0.44, 0.5797, 0.5963], ["P", "2i", 0.17, 0.7443, 0.9506], ["P", "2i", 0.3876, 0.7471, 0.3862], ["O", "2i", 0.0282, 0.2686, 0.9021], ["O", "2i", 0.0706, 0.9046, 0.8528], ["O", "2i", 0.0849, 0.7971, 0.3863], ["O", "2i", 0.1475, 0.6116, 0.8823], ["O", "2i", 0.4285, 0.6951, 0.5493], ["O", "2i", 0.4557, 0.7265, 0.9757], ["O", "2i", 0.4732, 0.3983, 0.6844], ["O", "2i", 0.4834, 0.1119, 0.6801]], "relaxed_in": "r²SCAN", "starting_structure": "a measured one from the Crystallography Open Database"}, "values": {"bulk_modulus_GPa": 42.8, "shear_modulus_GPa": 16.2, "young_modulus_GPa": 43.2, "poisson_ratio": 0.33, "elastically_stable": true, "elastic_constants_GPa": {"C11": 66.2, "C12": 28.5, "C13": 32.1, "C22": 65.9, "C23": 33.9, "C33": 69.3, "C44": 18.7, "C55": 17.5, "C66": 12.4, "C14": -0.8, "C15": 7.6, "C16": 0.1, "C24": -4.3, "C25": 3.3, "C26": 2.5, "C34": -2.6, "C35": -1.1, "C36": -1.3, "C45": 0.4, "C46": -2.1, "C56": 1.8}, "density_g_per_cm3": 3.25, "hydrostatic_bulk_modulus_GPa": 42.1, "bulk_modulus_bounds_GPa": [42.1, 43.4], "shear_modulus_bounds_GPa": [15.6, 16.8], "universal_anisotropy_index": 0.44, "bulk_over_shear_modulus": 2.64, "young_moduli_along_x_y_z_GPa": [45.0, 44.9, 44.5], "linear_compressibilities_along_x_y_z_per_TPa": [9.12, 8.6, 6.04], "longitudinal_sound_speed_km_per_s": 4.45, "transverse_sound_speed_km_per_s": 2.23, "mean_sound_speed_km_per_s": 2.5, "debye_temperature_K": 303, "minimum_lattice_thermal_conductivity_W_per_m_K": 0.82}, "measured": ["Measured: density 3.253 g/cm³ (single crystal, 293 K, X-ray density, single-crystal X-ray diffraction)."], "ground_state": {"method": "r²SCAN", "program": "dft", "energy_above_hull_meV_per_atom": 0, "magnetic_order": "none"}, "run_times": {"this_property": ["r²SCAN relaxation in a fixed cell for the elastic constants, 13 runs (28 atoms, 56 k-points): from 35 s (4 steps) to 75 s (7 steps) on 16 vCPUs (Intel Xeon), summing to 12 min."]}}